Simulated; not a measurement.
{"series": "F, at the dangling bond that H113 leaves in a stack of SiO₂ on Si(001) (model 3), and in stacks of the same bonding, by the channel's share of Ge", "what_changes": "the channel's share of Ge", "about": "These values are gathered from the members' own records, and the series may have further members that aren't given here. A pair of members is compared in the methods that have both. The methods disagree on it if two put it in opposite orders, each by more than any stated margin, and it's otherwise too close to tell if one is within that margin. Signs are counted likewise. A percentage is null where the mean size is within the margin. Agreement between methods doesn't show that they're right.", "quantities": [{"quantity": "the binding energy against the free atoms or radicals, in eV, with the Fermi level at mid-gap in the material that each member names", "methods_and_checks": [{"for": ["0%: a dangling bond on Si, backed by three O, with Si"], "about": "Plane-wave PAW DFT, with waves that fade out about a cutoff of 510 eV and end at 561, the one k-point (¼, ¼, ¼) and 0.01 eV of Gaussian smearing. The meta-GGA r²SCAN and the screened hybrid HSE06 each relaxed all the atoms, at a fixed lattice. The learned potential PET-MAD proposed the forms. Each defect is in its lowest held charge, and a group such as OH is whole unless a note says otherwise. A layer's band edges are calculated apart, in the same functional on a k-mesh, and lined up by the potential at its inner atoms. They are the bulk material's, and lack a thin layer's confinement, though a monolayer's are those of the lone sheet. A crystal's have r²SCAN's shift from spin–orbit coupling, which nothing else has, and a glass's lie in the tails of its bands. Against 10 measured activation energies of H₂'s reaction with dangling bonds and of the H's loss, with zero-point terms, HSE06 was 0.35 eV off on average (16% of their size). That missed our marks, but beat predicting no change between like cases. The others' mean misses were: HISS 0.36 eV (17%), r²SCAN 0.39 eV (18%). At the Si and Ge of a channel, its barriers counted from H₂ in the gas were on average 0.33 eV too low (21%), and its energies to free an H atom 0.48 eV too high (18%). Some of the measured barriers count from H₂ dissolved in the oxide, which could move that first error by 0.1 eV (6%) either way. Those are all in Si, SiGe, SiC or SiO₂, and no other material's, passivant's or step's energy was checked. r²SCAN's anharmonic X–H stretches were on average 2.6% from 12 measured ones, some of them on free surfaces. That failed our check, as it did no better between like cases than predicting no change. Against 10 measured levels of dangling bonds at Si and SiC under SiO₂, HSE06 was 0.58 eV off on average (28% of the gap). That failed our check, as it did no better between like cases than predicting no change. On Si its +1/0 levels were on average 0.31 eV too low (28%), and its 0/−1 levels 0.13 eV too high (12%). On SiC those of a C adatom over a second-layer C, which may not be the measured centre, were 2.01 eV too high (62%). Against 46 measured levels of main-group defects in bulk crystals, placed in the middle of such stacks' channels, HSE06 gave a value for 43, and was 0.13 eV off on average (7% of the gap). That missed our marks, but beat predicting no change between like cases. Against 24 measured levels of transition metals placed likewise, HSE06 was 0.18 eV off on average (13% of the gap). That passed our check. Against 9 measured levels in insulators, which are less surely assigned, HSE06 gave a value for 7, and was 0.54 eV off on average (8% of the insulator's calculated gap), mostly too low. That missed our marks, but beat predicting no change between like cases. Against 36 measured valence offsets at insulators, HSE06 was 0.73 eV off on average (36% of their size), mostly too low. That missed our marks, but beat predicting no change between like cases. HSE06's isotropic hyperfine couplings were a median of 22% from 9 measured ones. That missed our marks, but beat predicting no change between like cases. For SiO₂ on Si(001) (model 3), the HSE06 barrier for holes from Si into amorphous SiO₂, as a mean over its interfaces, is 0.69 eV (15%) under the median of 4 laboratories' measurements. For SiO₂ on Si(001) (model 3), the HSE06 barrier for electrons from the valence edge of Si into amorphous SiO₂, as a mean over its interfaces, is 0.55 eV (13%) under the median of 2 laboratories' measurements. On SiO₂ on Si(001) (model 3): The disorder of so small a cell leaves a built-in field of about 0.5 V/nm in the film, in HSE06, which shifts its levels with depth."}, {"for": ["25%: a dangling bond on Si, backed by three O, with Si₀.₇₅Ge₀.₂₅"], "about": "Plane-wave PAW DFT, with waves that fade out about a cutoff of 510 eV and end at 561, the one k-point (¼, ¼, ¼) and 0.01 eV of Gaussian smearing. The meta-GGA r²SCAN and the screened hybrid HSE06 each relaxed all the atoms, at a fixed lattice. The learned potential PET-MAD proposed the forms. Each defect is in its lowest held charge, and a group such as OH is whole unless a note says otherwise. A layer's band edges are calculated apart, in the same functional on a k-mesh, and lined up by the potential at its inner atoms. They are the bulk material's, and lack a thin layer's confinement, though a monolayer's are those of the lone sheet. A crystal's have r²SCAN's shift from spin–orbit coupling, which nothing else has, and a glass's lie in the tails of its bands. Against 10 measured activation energies of H₂'s reaction with dangling bonds and of the H's loss, with zero-point terms, HSE06 was 0.35 eV off on average (16% of their size). That missed our marks, but beat predicting no change between like cases. The others' mean misses were: HISS 0.36 eV (17%), r²SCAN 0.39 eV (18%). At the Si and Ge of a channel, its barriers counted from H₂ in the gas were on average 0.33 eV too low (21%), and its energies to free an H atom 0.48 eV too high (18%). Some of the measured barriers count from H₂ dissolved in the oxide, which could move that first error by 0.1 eV (6%) either way. Those are all in Si, SiGe, SiC or SiO₂, and no other material's, passivant's or step's energy was checked. r²SCAN's anharmonic X–H stretches were on average 2.6% from 12 measured ones, some of them on free surfaces. That failed our check, as it did no better between like cases than predicting no change. Against 10 measured levels of dangling bonds at Si and SiC under SiO₂, HSE06 was 0.58 eV off on average (28% of the gap). That failed our check, as it did no better between like cases than predicting no change. On Si its +1/0 levels were on average 0.31 eV too low (28%), and its 0/−1 levels 0.13 eV too high (12%). On SiC those of a C adatom over a second-layer C, which may not be the measured centre, were 2.01 eV too high (62%). Against 46 measured levels of main-group defects in bulk crystals, placed in the middle of such stacks' channels, HSE06 gave a value for 43, and was 0.13 eV off on average (7% of the gap). That missed our marks, but beat predicting no change between like cases. Against 24 measured levels of transition metals placed likewise, HSE06 was 0.18 eV off on average (13% of the gap). That passed our check. Against 9 measured levels in insulators, which are less surely assigned, HSE06 gave a value for 7, and was 0.54 eV off on average (8% of the insulator's calculated gap), mostly too low. That missed our marks, but beat predicting no change between like cases. Against 36 measured valence offsets at insulators, HSE06 was 0.73 eV off on average (36% of their size), mostly too low. That missed our marks, but beat predicting no change between like cases. HSE06's isotropic hyperfine couplings were a median of 22% from 9 measured ones. That missed our marks, but beat predicting no change between like cases. On SiO₂ on strained Si₀.₇₅Ge₀.₂₅(001): The disorder of so small a cell leaves a built-in field of about 0.5 V/nm in the film, in HSE06, which shifts its levels with depth. The alloy's order has two planes of pure Si and two of half Ge in turn, which a trend with depth will follow. The three planes beside interface 2 have no Ge."}, {"for": ["50%: a dangling bond on Si, backed by three O, with Si₀.₅Ge₀.₅"], "about": "Plane-wave PAW DFT, with waves that fade out about a cutoff of 510 eV and end at 561, the one k-point (¼, ¼, ¼) and 0.01 eV of Gaussian smearing. The meta-GGA r²SCAN and the screened hybrid HSE06 each relaxed all the atoms, at a fixed lattice. The learned potential PET-MAD proposed the forms. Each defect is in its lowest held charge, and a group such as OH is whole unless a note says otherwise. A layer's band edges are calculated apart, in the same functional on a k-mesh, and lined up by the potential at its inner atoms. They are the bulk material's, and lack a thin layer's confinement, though a monolayer's are those of the lone sheet. A crystal's have r²SCAN's shift from spin–orbit coupling, which nothing else has, and a glass's lie in the tails of its bands. Against 10 measured activation energies of H₂'s reaction with dangling bonds and of the H's loss, with zero-point terms, HSE06 was 0.35 eV off on average (16% of their size). That missed our marks, but beat predicting no change between like cases. The others' mean misses were: HISS 0.36 eV (17%), r²SCAN 0.39 eV (18%). At the Si and Ge of a channel, its barriers counted from H₂ in the gas were on average 0.33 eV too low (21%), and its energies to free an H atom 0.48 eV too high (18%). Some of the measured barriers count from H₂ dissolved in the oxide, which could move that first error by 0.1 eV (6%) either way. Those are all in Si, SiGe, SiC or SiO₂, and no other material's, passivant's or step's energy was checked. r²SCAN's anharmonic X–H stretches were on average 2.6% from 12 measured ones, some of them on free surfaces. That failed our check, as it did no better between like cases than predicting no change. Against 10 measured levels of dangling bonds at Si and SiC under SiO₂, HSE06 was 0.58 eV off on average (28% of the gap). That failed our check, as it did no better between like cases than predicting no change. On Si its +1/0 levels were on average 0.31 eV too low (28%), and its 0/−1 levels 0.13 eV too high (12%). On SiC those of a C adatom over a second-layer C, which may not be the measured centre, were 2.01 eV too high (62%). Against 46 measured levels of main-group defects in bulk crystals, placed in the middle of such stacks' channels, HSE06 gave a value for 43, and was 0.13 eV off on average (7% of the gap). That missed our marks, but beat predicting no change between like cases. Against 24 measured levels of transition metals placed likewise, HSE06 was 0.18 eV off on average (13% of the gap). That passed our check. Against 9 measured levels in insulators, which are less surely assigned, HSE06 gave a value for 7, and was 0.54 eV off on average (8% of the insulator's calculated gap), mostly too low. That missed our marks, but beat predicting no change between like cases. Against 36 measured valence offsets at insulators, HSE06 was 0.73 eV off on average (36% of their size), mostly too low. That missed our marks, but beat predicting no change between like cases. HSE06's isotropic hyperfine couplings were a median of 22% from 9 measured ones. That missed our marks, but beat predicting no change between like cases. For SiO₂ on strained Si₀.₅Ge₀.₅(001), the HSE06 barrier for electrons from Si₀.₅Ge₀.₅ into amorphous SiO₂, as a mean over its interfaces, is 0.70 eV (23%) under one laboratory's measurement. On SiO₂ on strained Si₀.₅Ge₀.₅(001): The disorder of so small a cell leaves a built-in field of about 0.5 V/nm in the film, in HSE06, which shifts its levels with depth."}], "members": [{"member": "0%: a dangling bond on Si, backed by three O, with Si", "note": "The stack was built round an H atom at this site, so a larger passivant may have less room than one that was there as the insulator grew. Bare: In r²SCAN the search found a lower electronic state for charge −1, whose energy is given without a relaxation of its own. Bare: In charge 0 the atoms ended in different forms in HSE06 and r²SCAN, so part of their difference is one of structure.", "HSE06": 6.94, "HISS": 7.09, "r²SCAN": 7.04}, {"member": "25%: a dangling bond on Si, backed by three O, with Si₀.₇₅Ge₀.₂₅", "note": "The stack was built round an H atom at this site, so a larger passivant may have less room than one that was there as the insulator grew. Bare: In r²SCAN the search found a lower electronic state for charge −1, whose energy is given without a relaxation of its own. Bare: In charge 0 the atoms ended in different forms in HSE06 and r²SCAN, so part of their difference is one of structure.", "HSE06": 6.94, "HISS": 7.09, "r²SCAN": 7.04}, {"member": "50%: a dangling bond on Si, backed by three O, with Si₀.₅Ge₀.₅", "note": "The stack was built round an H atom at this site, so a larger passivant may have less room than one that was there as the insulator grew.", "HSE06": 6.95, "HISS": 7.1, "r²SCAN": 7.04}], "agreement": {"margin": 0.05, "all methods": {"on_each_member's_sign": {"agree": 3, "disagree": 0}, "on_each_pair's_order": {"agree": 0, "disagree": 0, "too_close_to_tell": 3}}, "HISS against HSE06": {"on_each_member's_sign": {"agree": 3, "disagree": 0}, "on_each_pair's_order": {"agree": 0, "disagree": 0, "too_close_to_tell": 3}, "mean_difference": 0.15, "mean_absolute_difference_as_percent_of_the_mean_size": 2.2, "mean_absolute_difference_in_changes_between_members_as_percent_of_their_mean_size": null}, "r²SCAN against HSE06": {"on_each_member's_sign": {"agree": 3, "disagree": 0}, "on_each_pair's_order": {"agree": 0, "disagree": 0, "too_close_to_tell": 3}, "mean_difference": 0.0967, "mean_absolute_difference_as_percent_of_the_mean_size": 1.4, "mean_absolute_difference_in_changes_between_members_as_percent_of_their_mean_size": null}}}, {"quantity": "the energy that passivation takes up, in eV, with atoms exchanged with their elements and the Fermi level at mid-gap in the material that each member names", "methods_and_checks": [{"for": ["0%: a dangling bond on Si, backed by three O, with Si"], "about": "Plane-wave PAW DFT, with waves that fade out about a cutoff of 510 eV and end at 561, the one k-point (¼, ¼, ¼) and 0.01 eV of Gaussian smearing. The meta-GGA r²SCAN and the screened hybrid HSE06 each relaxed all the atoms, at a fixed lattice. The learned potential PET-MAD proposed the forms. Each defect is in its lowest held charge, and a group such as OH is whole unless a note says otherwise. A layer's band edges are calculated apart, in the same functional on a k-mesh, and lined up by the potential at its inner atoms. They are the bulk material's, and lack a thin layer's confinement, though a monolayer's are those of the lone sheet. A crystal's have r²SCAN's shift from spin–orbit coupling, which nothing else has, and a glass's lie in the tails of its bands. Against 10 measured activation energies of H₂'s reaction with dangling bonds and of the H's loss, with zero-point terms, HSE06 was 0.35 eV off on average (16% of their size). That missed our marks, but beat predicting no change between like cases. The others' mean misses were: HISS 0.36 eV (17%), r²SCAN 0.39 eV (18%). At the Si and Ge of a channel, its barriers counted from H₂ in the gas were on average 0.33 eV too low (21%), and its energies to free an H atom 0.48 eV too high (18%). Some of the measured barriers count from H₂ dissolved in the oxide, which could move that first error by 0.1 eV (6%) either way. Those are all in Si, SiGe, SiC or SiO₂, and no other material's, passivant's or step's energy was checked. r²SCAN's anharmonic X–H stretches were on average 2.6% from 12 measured ones, some of them on free surfaces. That failed our check, as it did no better between like cases than predicting no change. Against 10 measured levels of dangling bonds at Si and SiC under SiO₂, HSE06 was 0.58 eV off on average (28% of the gap). That failed our check, as it did no better between like cases than predicting no change. On Si its +1/0 levels were on average 0.31 eV too low (28%), and its 0/−1 levels 0.13 eV too high (12%). On SiC those of a C adatom over a second-layer C, which may not be the measured centre, were 2.01 eV too high (62%). Against 46 measured levels of main-group defects in bulk crystals, placed in the middle of such stacks' channels, HSE06 gave a value for 43, and was 0.13 eV off on average (7% of the gap). That missed our marks, but beat predicting no change between like cases. Against 24 measured levels of transition metals placed likewise, HSE06 was 0.18 eV off on average (13% of the gap). That passed our check. Against 9 measured levels in insulators, which are less surely assigned, HSE06 gave a value for 7, and was 0.54 eV off on average (8% of the insulator's calculated gap), mostly too low. That missed our marks, but beat predicting no change between like cases. Against 36 measured valence offsets at insulators, HSE06 was 0.73 eV off on average (36% of their size), mostly too low. That missed our marks, but beat predicting no change between like cases. HSE06's isotropic hyperfine couplings were a median of 22% from 9 measured ones. That missed our marks, but beat predicting no change between like cases. For SiO₂ on Si(001) (model 3), the HSE06 barrier for holes from Si into amorphous SiO₂, as a mean over its interfaces, is 0.69 eV (15%) under the median of 4 laboratories' measurements. For SiO₂ on Si(001) (model 3), the HSE06 barrier for electrons from the valence edge of Si into amorphous SiO₂, as a mean over its interfaces, is 0.55 eV (13%) under the median of 2 laboratories' measurements. On SiO₂ on Si(001) (model 3): The disorder of so small a cell leaves a built-in field of about 0.5 V/nm in the film, in HSE06, which shifts its levels with depth."}, {"for": ["25%: a dangling bond on Si, backed by three O, with Si₀.₇₅Ge₀.₂₅"], "about": "Plane-wave PAW DFT, with waves that fade out about a cutoff of 510 eV and end at 561, the one k-point (¼, ¼, ¼) and 0.01 eV of Gaussian smearing. The meta-GGA r²SCAN and the screened hybrid HSE06 each relaxed all the atoms, at a fixed lattice. The learned potential PET-MAD proposed the forms. Each defect is in its lowest held charge, and a group such as OH is whole unless a note says otherwise. A layer's band edges are calculated apart, in the same functional on a k-mesh, and lined up by the potential at its inner atoms. They are the bulk material's, and lack a thin layer's confinement, though a monolayer's are those of the lone sheet. A crystal's have r²SCAN's shift from spin–orbit coupling, which nothing else has, and a glass's lie in the tails of its bands. Against 10 measured activation energies of H₂'s reaction with dangling bonds and of the H's loss, with zero-point terms, HSE06 was 0.35 eV off on average (16% of their size). That missed our marks, but beat predicting no change between like cases. The others' mean misses were: HISS 0.36 eV (17%), r²SCAN 0.39 eV (18%). At the Si and Ge of a channel, its barriers counted from H₂ in the gas were on average 0.33 eV too low (21%), and its energies to free an H atom 0.48 eV too high (18%). Some of the measured barriers count from H₂ dissolved in the oxide, which could move that first error by 0.1 eV (6%) either way. Those are all in Si, SiGe, SiC or SiO₂, and no other material's, passivant's or step's energy was checked. r²SCAN's anharmonic X–H stretches were on average 2.6% from 12 measured ones, some of them on free surfaces. That failed our check, as it did no better between like cases than predicting no change. Against 10 measured levels of dangling bonds at Si and SiC under SiO₂, HSE06 was 0.58 eV off on average (28% of the gap). That failed our check, as it did no better between like cases than predicting no change. On Si its +1/0 levels were on average 0.31 eV too low (28%), and its 0/−1 levels 0.13 eV too high (12%). On SiC those of a C adatom over a second-layer C, which may not be the measured centre, were 2.01 eV too high (62%). Against 46 measured levels of main-group defects in bulk crystals, placed in the middle of such stacks' channels, HSE06 gave a value for 43, and was 0.13 eV off on average (7% of the gap). That missed our marks, but beat predicting no change between like cases. Against 24 measured levels of transition metals placed likewise, HSE06 was 0.18 eV off on average (13% of the gap). That passed our check. Against 9 measured levels in insulators, which are less surely assigned, HSE06 gave a value for 7, and was 0.54 eV off on average (8% of the insulator's calculated gap), mostly too low. That missed our marks, but beat predicting no change between like cases. Against 36 measured valence offsets at insulators, HSE06 was 0.73 eV off on average (36% of their size), mostly too low. That missed our marks, but beat predicting no change between like cases. HSE06's isotropic hyperfine couplings were a median of 22% from 9 measured ones. That missed our marks, but beat predicting no change between like cases. On SiO₂ on strained Si₀.₇₅Ge₀.₂₅(001): The disorder of so small a cell leaves a built-in field of about 0.5 V/nm in the film, in HSE06, which shifts its levels with depth. The alloy's order has two planes of pure Si and two of half Ge in turn, which a trend with depth will follow. The three planes beside interface 2 have no Ge."}, {"for": ["50%: a dangling bond on Si, backed by three O, with Si₀.₅Ge₀.₅"], "about": "Plane-wave PAW DFT, with waves that fade out about a cutoff of 510 eV and end at 561, the one k-point (¼, ¼, ¼) and 0.01 eV of Gaussian smearing. The meta-GGA r²SCAN and the screened hybrid HSE06 each relaxed all the atoms, at a fixed lattice. The learned potential PET-MAD proposed the forms. Each defect is in its lowest held charge, and a group such as OH is whole unless a note says otherwise. A layer's band edges are calculated apart, in the same functional on a k-mesh, and lined up by the potential at its inner atoms. They are the bulk material's, and lack a thin layer's confinement, though a monolayer's are those of the lone sheet. A crystal's have r²SCAN's shift from spin–orbit coupling, which nothing else has, and a glass's lie in the tails of its bands. Against 10 measured activation energies of H₂'s reaction with dangling bonds and of the H's loss, with zero-point terms, HSE06 was 0.35 eV off on average (16% of their size). That missed our marks, but beat predicting no change between like cases. The others' mean misses were: HISS 0.36 eV (17%), r²SCAN 0.39 eV (18%). At the Si and Ge of a channel, its barriers counted from H₂ in the gas were on average 0.33 eV too low (21%), and its energies to free an H atom 0.48 eV too high (18%). Some of the measured barriers count from H₂ dissolved in the oxide, which could move that first error by 0.1 eV (6%) either way. Those are all in Si, SiGe, SiC or SiO₂, and no other material's, passivant's or step's energy was checked. r²SCAN's anharmonic X–H stretches were on average 2.6% from 12 measured ones, some of them on free surfaces. That failed our check, as it did no better between like cases than predicting no change. Against 10 measured levels of dangling bonds at Si and SiC under SiO₂, HSE06 was 0.58 eV off on average (28% of the gap). That failed our check, as it did no better between like cases than predicting no change. On Si its +1/0 levels were on average 0.31 eV too low (28%), and its 0/−1 levels 0.13 eV too high (12%). On SiC those of a C adatom over a second-layer C, which may not be the measured centre, were 2.01 eV too high (62%). Against 46 measured levels of main-group defects in bulk crystals, placed in the middle of such stacks' channels, HSE06 gave a value for 43, and was 0.13 eV off on average (7% of the gap). That missed our marks, but beat predicting no change between like cases. Against 24 measured levels of transition metals placed likewise, HSE06 was 0.18 eV off on average (13% of the gap). That passed our check. Against 9 measured levels in insulators, which are less surely assigned, HSE06 gave a value for 7, and was 0.54 eV off on average (8% of the insulator's calculated gap), mostly too low. That missed our marks, but beat predicting no change between like cases. Against 36 measured valence offsets at insulators, HSE06 was 0.73 eV off on average (36% of their size), mostly too low. That missed our marks, but beat predicting no change between like cases. HSE06's isotropic hyperfine couplings were a median of 22% from 9 measured ones. That missed our marks, but beat predicting no change between like cases. For SiO₂ on strained Si₀.₅Ge₀.₅(001), the HSE06 barrier for electrons from Si₀.₅Ge₀.₅ into amorphous SiO₂, as a mean over its interfaces, is 0.70 eV (23%) under one laboratory's measurement. On SiO₂ on strained Si₀.₅Ge₀.₅(001): The disorder of so small a cell leaves a built-in field of about 0.5 V/nm in the film, in HSE06, which shifts its levels with depth."}], "members": [{"member": "0%: a dangling bond on Si, backed by three O, with Si", "note": "The stack was built round an H atom at this site, so a larger passivant may have less room than one that was there as the insulator grew. Bare: In r²SCAN the search found a lower electronic state for charge −1, whose energy is given without a relaxation of its own. Bare: In charge 0 the atoms ended in different forms in HSE06 and r²SCAN, so part of their difference is one of structure.", "HSE06": -6.16, "HISS": -6.44, "r²SCAN": -6.18}, {"member": "25%: a dangling bond on Si, backed by three O, with Si₀.₇₅Ge₀.₂₅", "note": "The stack was built round an H atom at this site, so a larger passivant may have less room than one that was there as the insulator grew. Bare: In r²SCAN the search found a lower electronic state for charge −1, whose energy is given without a relaxation of its own. Bare: In charge 0 the atoms ended in different forms in HSE06 and r²SCAN, so part of their difference is one of structure.", "HSE06": -6.17, "HISS": -6.44, "r²SCAN": -6.18}, {"member": "50%: a dangling bond on Si, backed by three O, with Si₀.₅Ge₀.₅", "note": "The stack was built round an H atom at this site, so a larger passivant may have less room than one that was there as the insulator grew.", "HSE06": -6.17, "HISS": -6.46, "r²SCAN": -6.18}], "agreement": {"margin": 0.05, "all methods": {"on_each_member's_sign": {"agree": 3, "disagree": 0}, "on_each_pair's_order": {"agree": 0, "disagree": 0, "too_close_to_tell": 3}}, "HISS against HSE06": {"on_each_member's_sign": {"agree": 3, "disagree": 0}, "on_each_pair's_order": {"agree": 0, "disagree": 0, "too_close_to_tell": 3}, "mean_difference": -0.28, "mean_absolute_difference_as_percent_of_the_mean_size": 4.5, "mean_absolute_difference_in_changes_between_members_as_percent_of_their_mean_size": null}, "r²SCAN against HSE06": {"on_each_member's_sign": {"agree": 3, "disagree": 0}, "on_each_pair's_order": {"agree": 0, "disagree": 0, "too_close_to_tell": 3}, "mean_difference": -0.0133, "mean_absolute_difference_as_percent_of_the_mean_size": 0.2, "mean_absolute_difference_in_changes_between_members_as_percent_of_their_mean_size": null}}}]}